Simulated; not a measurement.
{"material": "amorphous Ge₃₃Te₆₁Se₆", "nominal_atomic_percent": {"Ge": 33.0, "Se": 6.0, "Te": 61.0}, "how_its_cells_were_made": "A learned potential (a NEP) cooled 6 melts of about 100 atoms (starting temperature 1200 K) at 0.7 to 2.1 K/ps, under 0.3 GPa, and another, PET-MAD, annealed them. VASP, in r²SCAN+rVV10 without spin, then relaxed each glass's atoms and volume at 0 K. The melts were cooled under a load, which was chosen to bring six trial glasses near their measured densities. So fast a quench leaves more disorder than a real glass has, and the composition may really crystallise or unmix.", "cells": 6, "density": {"method": "The volume that VASP's r²SCAN+rVV10 gave after the learned potential's quench.", "known_error": "It was about 4% under the measured density in 32 chalcogenide glasses and films.", "g_per_cm3": 5.3}, "thermal_conductivity": {"method": "Calculated by the harmonic theory of Allen and Feldman, in r²SCAN+rVV10 without spin, by our plane-wave PAW DFT code. That relaxed each cell's atoms again at its volume, to 0.003 eV/Å, and found its force constants by perturbation theory, at 300 eV and Γ. They were interpolated to 4×4×4 wavevectors, with the long-ranged forces of the Born charges. Those forces are left out in cells 1, 2, 3, 4 and 6, where the filled and empty levels at that k-point, which may be a defect's, lie within 0.5 eV, and the levels there are smeared by 0.05 eV. A mode's diffusivity sums its couplings to the others by the heat flux, and we gave that sum's delta function a Gaussian's standard deviation of 0.29 meV, which is four spacings of the lower half of the modes. The modes have Bose–Einstein statistics, and the structure is frozen at every temperature. Anharmonicity, the long free paths of sound waves, any electrons' heat and a film's interfaces are left out.", "known_error": "It usually reads low, and it failed its check on changes. For about 35 chalcogenide glasses and films at room temperature, it gave a median of about 0.75 of the measured value, and 0.6 to 1.15 for eight in ten. Most bulk selenides read about 0.7, as did Ge₂Sb₂Te₅, the best-measured film, while one laboratory's films and two Te-rich glasses mostly read high. It followed the changes among bulk Ge–Ga–Se glasses, but among like tellurides it did worse than assuming none. Other temperatures are unchecked, and many such glasses soften or crystallise below 600 K.", "numerical_tests": "In tests on about ten chalcogenide cells, another k-point moved the value at 300 K by up to 4%, and the recommended 500 eV by about 1% at most. Leaving out the Born charges' forces lowered it by 2 to 6%. VASP's force constants, with our own sum, gave 7% more in one cell. Twice the atoms moved GeSe₂'s by −1 ± 3%.", "at_300_k_w_per_m_k": 0.134, "its_standard_error_over_the_cells": 0.005, "by_cell_at_300_k_w_per_m_k": {"1": 0.136, "2": 0.116, "3": 0.153, "4": 0.132, "5": 0.131, "6": 0.137}, "thermal_diffusivity_at_300_k_mm2_per_s": 0.112, "by_temperature_w_per_m_k": {"100 K": 0.126, "150 K": 0.131, "200 K": 0.133, "250 K": 0.134, "300 K": 0.134, "400 K": 0.135, "500 K": 0.135, "600 K": 0.135}}, "minimum_thermal_conductivity": {"method": "Cahill and Pohl's formula, for comparison, with the speeds of sound from Voigt's averages of VASP's r²SCAN+rVV10 elastic constants. For those a learned potential proposed how the ions follow a strain.", "known_error": "It reads high. For about 35 chalcogenides, the value at 300 K was a median 1.3 times the measured one, and 1.1 to 2.1 for eight in ten. Such cells' Young's moduli average about 14% under the measured ones, so the speeds are probably a little low.", "longitudinal_and_transverse_speeds_km_per_s": [2.29, 1.27], "at_300_k_w_per_m_k": 0.26, "at_high_temperature_w_per_m_k": 0.26}, "thermodynamics": {"method": "Our harmonic sums over the same r²SCAN+rVV10 modes of our DFT code, at constant volume.", "known_error": "They weren't checked against measurements. They leave out anharmonicity, expansion, the glass transition and the configurational entropy.", "heat_capacity_j_per_g_k": {"100 K": 0.184, "150 K": 0.208, "200 K": 0.218, "250 K": 0.224, "300 K": 0.227, "400 K": 0.23, "500 K": 0.231, "600 K": 0.232}, "vibrational_entropy_at_300_k_j_per_k_and_mole_of_atoms": 46.6, "zero_point_energy_mev_per_atom": 20.8}, "vibrations": {"method": "Our sums over the same harmonic r²SCAN+rVV10 modes and Allen–Feldman diffusivities of our DFT code, with the cells pooled. A participation ratio is 1 where all atoms share a mode's energy equally.", "known_error": "They weren't checked against measurements. In four cells of various glasses, VASP's wavenumbers agreed within about 5 cm⁻¹ (root mean square). So small a cell describes the lowest band poorly, and overstates a localised mode's participation ratio.", "columns": ["per cent of the modes", "their mean diffusivity in mm²/s", "per cent of the conductivity at 300 K", "their mean participation ratio at Γ", "per cent of the infrared intensity at Γ, by the Born charges of cell 5"], "by_wavenumber_per_cm": {"0 to 20": [3.1, 0.477, 13.4, 0.36, 0.4], "20 to 40": [11.0, 0.269, 27.3, 0.46, 2.2], "40 to 60": [14.9, 0.188, 25.8, 0.46, 8.3], "60 to 80": [15.4, 0.131, 18.4, 0.45, 8.9], "80 to 100": [10.2, 0.077, 7.2, 0.34, 8.3], "100 to 120": [5.3, 0.033, 1.6, 0.17, 5.0], "120 to 140": [6.7, 0.034, 2.0, 0.18, 13.3], "140 to 160": [6.1, 0.023, 1.2, 0.13, 11.7], "160 to 180": [6.1, 0.016, 0.8, 0.1, 8.0], "180 to 200": [4.9, 0.011, 0.5, 0.08, 7.4], "200 to 220": [6.8, 0.017, 1.0, 0.09, 12.7], "220 to 240": [5.8, 0.013, 0.6, 0.08, 8.3], "240 to 260": [1.9, 0.004, 0.1, 0.05, 2.3], "260 to 280": [1.3, 0.002, 0.0, 0.04, 1.9], "280 to 300": [0.6, 0.001, 0.0, 0.03, 1.3]}}, "notes_on_the_results": {"remarks": ["1 of the 6 melts showed Bragg peaks at first, and ended amorphous only when cooled again, faster."]}, "run_times": ["r²SCAN+rVV10 relaxation, perturbation theory and Allen–Feldman sums in our DFT code, 5 runs (100 atoms): 2,559 to 3,261 s each on 16 vCPUs (AMD EPYC).", "r²SCAN+rVV10 relaxation, perturbation theory with a field and Allen–Feldman sums in our DFT code (100 atoms): 2,680 s on 16 vCPUs (AMD EPYC)."]}